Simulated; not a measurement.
{"material": "amorphous Sn₆₆In₃₄ oxide", "family": "amorphous oxide semiconductors", "design": {"base": "Sn", "second": "In", "second_percent": 34, "third": null, "third_percent": 0, "fourth": null, "fourth_percent": 0}, "nominal_atomic_percent": {"In": 12.01, "O": 64.66, "Sn": 23.32}, "method": "One cell of this glass, which learned potentials quenched from the melt and DFT then relaxed. One cell's values scatter about the glass's. Springs kept the hot anions from pairing. So fast a quench leaves more disorder than a real glass has, and the composition may really crystallise or unmix. VASP then calculated the cells in r²SCAN+rVV10 at one k-point, without spin. A cell counts as relaxed if no force is over 0.15 eV/Å. A learned potential proposes how the ions follow a strain or a field, and directions in which it slides are pinned. That can leave one cell's modulus a fifth too high. The moduli are Voigt's averages, an upper bound. Neighbours are counted within 1.32 times the cation's usual distance to its three nearest anions, and their means are over the cations. The mean bond length averages each kind of bond's median. The formation energy is from the elements' crystals and molecules, whose runs had their own cutoff and k-meshes, with no correction. The electrons' responses are plain r²SCAN's. ε∞ is from our DFT code, by perturbation theory on a 3×3×3 mesh, with the cells as VASP had relaxed them. The ions' part of κ is VASP's, with Born charges from a finite field at one k-point. The spectrum is VASP's, of independent electrons on a 3×3×3 mesh, with the empty bands raised by HSE06's shift. Tauc's line is fitted where α is 30,000 to 200,000 per cm, and no gap is given where it ends well below the cells' lowest transitions. The index is at 633 nm, from our DFT code's ε∞, with that spectrum's dispersion.", "check_against_measurements": {"summary": "Against measurements on dense films and bulk glasses of oxides and oxynitrides, this method's mean error, and its root-mean-square error in a change, were: density 1% low and 5% (45 cases); Young's modulus 18% low and 21% (29 cases); index 1% high and 3% (34 cases); dielectric constant κ 3% low and 37% (76 cases); Tauc gap 13% low and 23% (31 cases, and 1 with no value). Over amorphous materials of all sorts, they were 1% high and 2% for 50 bond lengths, and 1% high and 13% for 53 coordination numbers. No formation energy or thermal conductivity was compared. Those cases had ε∞ from VASP's finite field at one k-point, so the index and κ with our DFT code's ε∞ haven't been compared with measurements.", "properties": {"density": {"bar": "met", "least_change_taken_as_resolved": "12%"}, "Young's modulus": {"bar": "missed, with an error in a change of 21% (23% among films), against a bar of 11% and 64% for predicting no change", "least_change_taken_as_resolved": "26%"}, "refractive index": {"bar": "missed, with an error in a change of 4.1% among films, against a bar of 3.5% and 19% for predicting no change", "least_change_taken_as_resolved": "7%"}, "dielectric constant κ": {"bar": "missed, with an error in a change of 37% (45% among films), against a bar of 15% and 90% for predicting no change", "least_change_taken_as_resolved": "57%"}, "mean bond length": {"bar": "missed, with an error in a change of 2.7% among films, against a bar of 2% and 22% for predicting no change", "least_change_taken_as_resolved": "4%"}, "mean coordination number": {"bar": "missed, with an error in a change of 13% (15% among films), against a bar of 10% and 69% for predicting no change", "least_change_taken_as_resolved": "17%"}}}, "atoms_in_the_cell": {"In": 12, "O": 64, "Sn": 23}, "density_g_per_cm3": 6.468, "youngs_modulus_gpa": 111.166, "mean_coordination": 5.743, "mean_bond_length_angstrom": 2.093, "formation_energy_ev_per_atom": -1.726, "static_dielectric_constant": 15.445, "refractive_index": 2.131, "bulk_modulus_gpa": 106.664, "shear_modulus_gpa": 41.908, "electronic_dielectric_constant": 4.28, "hse06_gap_between_levels_at_gamma_ev": 2.194, "failures": [], "structure_from_the_learned_potential": {"cubic_cell_side_angstrom": 10.97, "positions_angstrom": {"In": [[5.357, 8.062, 9.643], [6.793, 0.03, 10.354], [8.811, 1.197, 5.849], [8.137, 1.686, 1.996], [5.718, 9.96, 2.588], [2.509, 5.379, 1.762], [5.647, 2.23, 7.865], [3.444, 10.788, 8.661], [8.63, 4.867, 3.261], [2.117, 3.006, 6.449], [10.871, 7.591, 1.861], [8.456, 8.979, 7.686]], "O": [[5.592, 5.076, 5.327], [10.08, 5.678, 9.693], [2.26, 10.149, 4.783], [8.248, 4.053, 10.582], [1.782, 9.86, 7.69], [10.409, 4.31, 4.252], [9.306, 6.084, 1.456], [6.92, 5.874, 2.381], [1.985, 4.831, 5.329], [5.258, 10.483, 4.673], [3.254, 6.209, 7.234], [7.248, 8.476, 3.086], [9.874, 7.078, 3.768], [4.003, 3.595, 7.227], [9.769, 1.685, 7.712], [3.19, 7.545, 1.591], [8.258, 6.932, 7.862], [0.575, 0.585, 9.926], [10.58, 3.005, 10.272], [3.875, 5.367, 3.36], [6.866, 2.207, 5.998], [5.838, 6.033, 8.318], [9.274, 8.72, 0.921], [1.045, 6.299, 0.491], [4.384, 4.09, 1.214], [4.887, 0.881, 9.703], [8.786, 0.505, 0.291], [2.212, 4.58, 9.582], [6.661, 9.477, 8.798], [0.913, 3.999, 1.78], [0.844, 9.014, 0.387], [6.691, 7.993, 6.017], [2.041, 1.441, 8.013], [7.123, 0.416, 3.25], [9.488, 8.879, 5.736], [3.633, 7.742, 4.975], [10.603, 5.95, 6.765], [1.581, 2.113, 4.693], [9.428, 3.322, 1.939], [6.209, 1.483, 0.945], [1.503, 7.376, 8.765], [0.681, 3.607, 7.867], [9.458, 1.606, 3.909], [10.776, 0.197, 6.016], [3.941, 6.575, 10.128], [7.63, 10.552, 6.512], [7.881, 4.256, 7.893], [2.742, 2.07, 0.042], [6.312, 9.22, 0.699], [4.712, 0.538, 7.055], [7.328, 1.557, 8.969], [0.645, 9.186, 3.074], [6.879, 3.202, 3.322], [1.095, 7.877, 5.718], [5.268, 3.607, 9.545], [9.917, 9.816, 8.865], [4.345, 8.84, 7.577], [3.611, 10.147, 2.516], [1.436, 6.632, 3.29], [6.988, 6.896, 10.558], [3.606, 9.255, 10.109], [4.208, 2.024, 3.61], [8.128, 5.842, 5.09], [1.064, 1.109, 2.361]], "Sn": [[10.303, 10.203, 10.86], [0.26, 0.201, 7.97], [4.07, 5.047, 8.782], [6.934, 5.81, 6.653], [8.847, 2.776, 9.093], [0.285, 9.568, 4.987], [7.632, 7.608, 1.301], [0.335, 6.011, 4.931], [4.668, 2.421, 0.079], [2.324, 7.813, 10.661], [2.633, 8.47, 3.327], [5.524, 4.526, 2.781], [5.915, 1.504, 4.427], [5.744, 9.841, 6.507], [3.746, 5.746, 5.316], [0.137, 2.659, 3.252], [0.645, 5.565, 8.388], [2.541, 8.116, 7.071], [1.47, 2.596, 9.633], [8.006, 5.669, 9.394], [10.332, 4.61, 0.518], [2.629, 0.736, 3.526], [8.221, 7.819, 4.668]]}}, "structure_relaxed_by_dft": {"cubic_cell_side_angstrom": 10.963, "positions_angstrom": {"In": [[5.355, 8.059, 9.66], [6.787, 0.019, 10.349], [8.808, 1.191, 5.848], [8.137, 1.686, 1.992], [5.718, 9.954, 2.587], [2.508, 5.368, 1.751], [5.649, 2.239, 7.85], [3.445, 10.786, 8.652], [8.61, 4.852, 3.265], [2.105, 3.007, 6.446], [10.863, 7.587, 1.864], [8.454, 8.972, 7.695]], "O": [[5.586, 5.07, 5.325], [10.051, 5.672, 9.689], [2.267, 10.161, 4.768], [8.217, 4.041, 10.583], [1.773, 9.856, 7.682], [10.407, 4.317, 4.244], [9.287, 6.082, 1.468], [6.889, 5.894, 2.394], [1.983, 4.845, 5.352], [5.249, 10.475, 4.662], [3.276, 6.215, 7.23], [7.264, 8.488, 3.091], [9.872, 7.089, 3.77], [3.995, 3.586, 7.227], [9.756, 1.672, 7.721], [3.193, 7.535, 1.589], [8.246, 6.923, 7.866], [0.58, 0.588, 9.933], [10.566, 3.011, 10.27], [3.851, 5.321, 3.362], [6.865, 2.21, 5.992], [5.843, 6.009, 8.32], [9.264, 8.717, 0.911], [1.034, 6.288, 0.483], [4.401, 4.095, 1.195], [4.881, 0.869, 9.708], [8.787, 0.512, 0.287], [2.206, 4.567, 9.576], [6.66, 9.462, 8.798], [0.914, 3.993, 1.774], [0.85, 9.008, 0.394], [6.675, 7.974, 6.005], [2.038, 1.446, 8.012], [7.131, 0.412, 3.248], [9.499, 8.868, 5.749], [3.67, 7.743, 4.936], [10.605, 5.996, 6.756], [1.6, 2.136, 4.665], [9.417, 3.326, 1.928], [6.21, 1.474, 0.956], [1.493, 7.363, 8.768], [0.658, 3.604, 7.857], [9.456, 1.621, 3.911], [10.772, 0.202, 6.015], [3.935, 6.565, 10.119], [7.623, 10.534, 6.497], [7.88, 4.23, 7.878], [2.742, 2.075, 0.055], [6.303, 9.206, 0.699], [4.715, 0.536, 7.052], [7.315, 1.539, 8.965], [0.642, 9.19, 3.069], [6.878, 3.21, 3.319], [1.136, 7.879, 5.694], [5.265, 3.6, 9.542], [9.918, 9.807, 8.874], [4.342, 8.829, 7.57], [3.609, 10.149, 2.487], [1.438, 6.628, 3.28], [6.991, 6.894, 10.558], [3.591, 9.243, 10.087], [4.219, 2.021, 3.576], [8.131, 5.837, 5.088], [1.047, 1.109, 2.339]], "Sn": [[10.305, 10.201, 10.866], [0.259, 0.206, 7.972], [4.065, 5.037, 8.777], [6.93, 5.807, 6.644], [8.829, 2.76, 9.103], [0.298, 9.567, 4.989], [7.63, 7.601, 1.31], [0.338, 6.013, 4.92], [4.672, 2.41, 0.081], [2.322, 7.803, 10.661], [2.639, 8.472, 3.319], [5.515, 4.525, 2.777], [5.918, 1.497, 4.421], [5.732, 9.825, 6.493], [3.744, 5.758, 5.305], [0.138, 2.667, 3.242], [0.621, 5.556, 8.383], [2.532, 8.102, 7.1], [1.462, 2.593, 9.642], [7.966, 5.647, 9.384], [10.322, 4.616, 0.522], [2.625, 0.743, 3.493], [8.222, 7.817, 4.676]]}}, "run_times": ["r²SCAN response to a field in our DFT code, 4 runs (99 to 102 atoms): 31 to 45 s each on one H100."]}